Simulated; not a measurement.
{"subject": "A step of wet etching: the Si–O bond of Si(CH₂CH₂CF₃)(CH₃)₂–OSiH₃, attacked in water by water, with 3 further water molecules", "context": "The cluster is a free molecule that stands for one site of a silylated oxide or low-k film, with no lattice to hold it. The etchant is met in rinses and every aqueous bath. Clusters and etchants are crossed systematically, so this needn't be a workable etch, and one step's rate isn't a film's etch rate.", "cluster_smiles": "C[Si:1](C)(CCC(F)(F)F)[O:2][SiH3]", "etchant_smiles": "[OH2:3]", "numbered_atoms": "1 is the centre, 2 leaves it, and 3 or an atom like it attacks. Protons on N, O, S and halogens are free to move, so the names are of the starting forms.", "total_charge": 0, "method": {"search": "A learned potential (OrbMol-v2), with a correction for the solvent that we fitted to DFT, searched at random for the complexes, intermediates and saddles, with protons passing directly or by way of the other molecules. It kept only paths on which the named etchant breaks the named bond, though a water may bind the centre too, and which leave the cluster's other bonds whole. So an attack by another of the molecules, on another bond or on a capping group may be faster. Most of that search ran on a quicker network that we taught to copy the potential, which then refined the lowest. All structures are closed shells, so no path by way of radicals, or of the solid's own electrons and holes, was searched.", "structures_and_vibrations": "B3LYP-D4 in PySCF, in a C-PCM continuum of water with SMD's radii (but at least 2 Å for metals), then converged the lowest candidates, followed each saddle downhill to both its ends by relaxations in short steps, and gave the vibrations, by differences of its forces. Its basis is def2-SVP on H to F, and def2-TZVP on heavier atoms without the main groups' f functions, with diffuse functions on N, chalcogens and halogens. Every structure, vibration and energy here is from DFT or beyond. ", "energies": "Final energies are single points by PySCF, in the def2-TZVPD basis with density fitting, in SMD's continuum of water at 25 °C, with SMD18's radii for Br and I and at least 2 Å for each metal. Elements past Kr have def2's scalar-relativistic core potentials, and there is no other relativity, no spin–orbit coupling and no counterpoise correction. The second continuum is C-PCM, with 1.2 times the van der Waals radii (1.32 Å for H, and at least 2.4 Å for metals) and no surface tensions. The values in a vacuum are on the same structures. There most ions with two or more negative charges don't bind their last electrons, which only the basis holds in. CCSD(T) is a composite estimate of its basis limit in a vacuum, with ωB97M-V's solvation energy added: Hartree–Fock in quadruple zeta, MP2's correlation extrapolated from triple and quadruple zeta (both by PySCF), and Psi4's DLPNO-CCSD(T) less its local MP2 in triple zeta, with its normal cut-offs, but for a tight one on pairs and looser ones on triples. The bases are jun-cc-pV(n+d)Z for H, B to F and Al to Cl, cc-pwCVnZ for the d block, and aug-cc-pwCVnZ less its highest diffuse shell for the heavier p block, with core potentials from Cu on. The d block's outer cores and the heavier p block's d shells are correlated, and other cores are frozen. On 14 small reactions of ours, the local approximation was 0.014 eV (0.6% of their mean size) from canonical CCSD(T) on average, and at most 0.04 eV (3%), and bound every complex a little too weakly.", "charges_and_bond_orders": "Charges, Wiberg's bond orders (both in intrinsic atomic orbitals) and frontier levels are ωB97M-V's in SMD. Atoms are numbered by their lines in that point's own structure, and angles are in degrees.", "free_energies": "A free energy adds to each method's energy the zero-point and thermal terms of a rigid rotor and harmonic oscillator, with Grimme's free-rotor entropy for soft modes, at 1 mol/L. Each state is the lowest arrangement that was found for it, with no symmetry number or entropy of conformers, so values are for one bond. Changes of conformer and of hydrogen bonds, the moves of protons away from an intermediate's centre or within the reactants' and products' complexes, and a metal's uptake of water are all taken to be fast.", "barriers_and_rates": "The barrier is the largest rise in free energy along the path, from the separate reactants, their complex, or any intermediate that is reached before that rise's top. B3LYP-D4, with estimated thermal terms, judges which minima off the path are so reached. But where such a minimum seemed deep enough to raise the barrier, and its way in lay within about 30 kJ/mol of that top, ωB97M-V at 25 °C settles it for all methods. Every method's barrier is along the path that is lowest by ωB97M-V, which needn't be its own lowest. Rates are Eyring's, with no tunnelling or recrossing. The continuum is that of pure water at 25 °C at every temperature, which is a rough stand-in for a hot or concentrated bath, and its own entropy is counted in the energy. Bringing molecules together costs a gas's entropy here, so a barrier from the separate reactants probably grows too fast with temperature, by roughly 15 kJ/mol in 100 K, and these rates give no reliable activation energy."}, "known_errors": "These calculations missed their check against measurements, in every method. On 31 measured rates of molecules in water, ωB97M-V's barriers are 13 kJ/mol (17%) off on average, which is over a hundredfold in rate. It orders 49 of 53 clearly different pairs of molecules' rates rightly, but its differences are about as far off as the measured ones are large. Against 19 etch rates of Si, Ge and their compounds, each taken as one site's barrier, it's 27 kJ/mol (30%) off, and orders only 16 of 21 clear pairs rightly, so it doesn't predict selectivities. Its 22 activation energies are 30 kJ/mol (51%) too low on average. No molecule tested an oxidation, fluoride's attack on Si, or any bond of Si or Ge but Si–O, and nothing tested HfO₂, ZrO₂, a low-k film or any III–V compound but AlN. For Si–O bonds, ωB97M-V's barriers are 13 kJ/mol (19%) too high on average for four methylsiloxanes with H₃O⁺ and OH⁻, but 30 (30%) too low against six etch rates of silica. In our own tests, three new searches in place of the one, with an earlier and less thorough way of following them up, moved 102 barriers by 4 kJ/mol (6%) on average, 13 of them by over 10, and by at most 26. Converging and vibrating the structures again in a triple-zeta basis on every atom moved 21 smaller cases' barriers by 1.2 kJ/mol (1.4%) on average, and by at most 4. The forces leave out the grid's response. Adding it, on a finer grid, moved 34 structures' free energies by 0.3 kJ/mol on average (0.4% of a typical barrier), and by at most 3.", "separate_reactants": {"about": "The zero of every level is the cluster alone at 1 mol/L, and the etchant together with its waters at 13.8 mol/L, which is pure water's 55.3 shared among such clusters, each in the continuum.", "cluster": {"centre": "Si2", "centre's_charge": 1.59, "centre's_neighbours": [{"atoms": "Si2–O10", "group": "O(Si), which leaves", "length_ang": 1.668, "bond_order": 0.71, "charge": -1.0, "hydrogen_bonds_accepted": 0}, {"atoms": "Si2–C1", "group": "CH₃", "length_ang": 1.86, "bond_order": 0.84, "charge": -0.91, "angle_from_the_leaving_atom": 107}, {"atoms": "Si2–C3", "group": "CH₃", "length_ang": 1.861, "bond_order": 0.84, "charge": -0.91, "angle_from_the_leaving_atom": 109}, {"atoms": "Si2–C4", "group": "CH₂(C)", "length_ang": 1.877, "bond_order": 0.78, "charge": -0.72, "angle_from_the_leaving_atom": 108}], "highest_filled_eV": -10.181, "lowest_empty_eV": 0.94}, "etchant_with_its_waters": {"molecules": "4 H₂O", "highest_filled_eV": -11.552}}, "mechanism": "associative: the centre takes a new group, and the bond breaks afterwards", "lowest_path_found": [{"point": "the reactants' complex", "molecules": "Si₂C₅H₁₃OF₃ + 4 H₂O", "free_energy_at_25_C_kJ_per_mol": {"ωB97M-V": 24.4, "PBE0-D3(BJ)": 22.3, "r²SCAN-D4": 22.0, "LC-ωPBE-D3(BJ)": 25.0, "ωB97M-V in C-PCM": 33.4}, "energy_without_thermal_terms_by_ωB97M-V_kJ_per_mol": -29.2, "centre": "Si2", "centre's_charge": 1.58, "centre's_neighbours": [{"atoms": "Si2–O10", "group": "O(Si), which leaves", "length_ang": 1.681, "bond_order": 0.69, "charge": -0.99, "hydrogen_bonds_accepted": 1}, {"atoms": "Si2–C1", "group": "CH₃", "length_ang": 1.86, "bond_order": 0.85, "charge": -0.91, "angle_from_the_leaving_atom": 109}, {"atoms": "Si2–C3", "group": "CH₃", "length_ang": 1.858, "bond_order": 0.85, "charge": -0.9, "angle_from_the_leaving_atom": 107}, {"atoms": "Si2–C4", "group": "CH₂(C)", "length_ang": 1.875, "bond_order": 0.79, "charge": -0.71, "angle_from_the_leaving_atom": 107}]}, {"point": "saddle 1", "what": "Between the two ends of its descents, Si2–O12 forms.", "unstable_mode_per_cm": "56i", "that_mode_mostly_changes": ["Si2–O12"], "free_energy_at_25_C_kJ_per_mol": {"ωB97M-V": 146.1, "PBE0-D3(BJ)": 149.7, "r²SCAN-D4": 142.9, "LC-ωPBE-D3(BJ)": 151.9, "ωB97M-V in C-PCM": 148.3}, "energy_without_thermal_terms_by_ωB97M-V_kJ_per_mol": 86.1, "centre": "Si2", "centre's_charge": 1.53, "centre's_neighbours": [{"atoms": "Si2–O10", "group": "O(Si), which leaves", "length_ang": 1.837, "bond_order": 0.49, "charge": -1.01, "hydrogen_bonds_accepted": 1}, {"atoms": "Si2–C1", "group": "CH₃", "length_ang": 1.897, "bond_order": 0.8, "charge": -0.89, "angle_from_the_leaving_atom": 90}, {"atoms": "Si2–C3", "group": "CH₃", "length_ang": 1.881, "bond_order": 0.82, "charge": -0.89, "angle_from_the_leaving_atom": 97}, {"atoms": "Si2–C4", "group": "CH₂(C)", "length_ang": 1.942, "bond_order": 0.72, "charge": -0.69, "angle_from_the_leaving_atom": 157}, {"atoms": "Si2–O12", "group": "OH₂", "length_ang": 1.972, "bond_order": 0.4, "charge": -0.69, "hydrogen_bonds_accepted": 0, "angle_from_the_leaving_atom": 77}]}, {"point": "intermediate 1", "what": "an adduct", "molecules": "Si₂C₅H₁₅O₂F₃ + 3 H₂O", "free_energy_at_25_C_kJ_per_mol": {"ωB97M-V": 136.3, "PBE0-D3(BJ)": 142.2, "r²SCAN-D4": 133.3, "LC-ωPBE-D3(BJ)": 142.7, "ωB97M-V in C-PCM": 143.8}, "energy_without_thermal_terms_by_ωB97M-V_kJ_per_mol": 77.3, "centre": "Si2", "centre's_charge": 1.54, "centre's_neighbours": [{"atoms": "Si2–O10", "group": "O(Si), which leaves", "length_ang": 1.849, "bond_order": 0.47, "charge": -1.01, "hydrogen_bonds_accepted": 1}, {"atoms": "Si2–C1", "group": "CH₃", "length_ang": 1.883, "bond_order": 0.81, "charge": -0.89, "angle_from_the_leaving_atom": 92}, {"atoms": "Si2–C3", "group": "CH₃", "length_ang": 1.9, "bond_order": 0.8, "charge": -0.89, "angle_from_the_leaving_atom": 91}, {"atoms": "Si2–C4", "group": "CH₂(C)", "length_ang": 1.955, "bond_order": 0.69, "charge": -0.7, "angle_from_the_leaving_atom": 164}, {"atoms": "Si2–O12", "group": "OH₂", "length_ang": 1.892, "bond_order": 0.46, "charge": -0.69, "hydrogen_bonds_accepted": 0, "angle_from_the_leaving_atom": 80}]}, {"point": "saddle 2", "what": "Between the two ends of its descents, Si2–O10 breaks and H29 moves from O12 to O10.", "unstable_mode_per_cm": "145i", "that_mode_mostly_changes": ["Si2–O10", "O10–H29"], "free_energy_at_25_C_kJ_per_mol": {"ωB97M-V": 145.7, "PBE0-D3(BJ)": 145.2, "r²SCAN-D4": 138.1, "LC-ωPBE-D3(BJ)": 149.3, "ωB97M-V in C-PCM": 149.0}, "energy_without_thermal_terms_by_ωB97M-V_kJ_per_mol": 91.2, "centre": "Si2", "centre's_charge": 1.54, "centre's_neighbours": [{"atoms": "Si2–O10", "group": "O(Si), which leaves", "length_ang": 2.134, "bond_order": 0.29, "charge": -1.03, "hydrogen_bonds_accepted": 1}, {"atoms": "Si2–C1", "group": "CH₃", "length_ang": 1.874, "bond_order": 0.84, "charge": -0.88, "angle_from_the_leaving_atom": 86}, {"atoms": "Si2–C3", "group": "CH₃", "length_ang": 1.873, "bond_order": 0.84, "charge": -0.88, "angle_from_the_leaving_atom": 89}, {"atoms": "Si2–C4", "group": "CH₂(C)", "length_ang": 1.925, "bond_order": 0.72, "charge": -0.7, "angle_from_the_leaving_atom": 163}, {"atoms": "Si2–O12", "group": "OH₂", "length_ang": 1.81, "bond_order": 0.52, "charge": -0.69, "hydrogen_bonds_accepted": 0, "angle_from_the_leaving_atom": 74}], "other_changing_bonds": [{"atoms": "O10–H29", "length_ang": 1.86, "bond_order": 0.05}]}, {"point": "the products' complex", "molecules": "SiC₅H₁₁OF₃ + SiH₄O + 3 H₂O", "free_energy_at_25_C_kJ_per_mol": {"ωB97M-V": 31.0, "PBE0-D3(BJ)": 27.1, "r²SCAN-D4": 26.0, "LC-ωPBE-D3(BJ)": 32.2, "ωB97M-V in C-PCM": 33.0}, "energy_without_thermal_terms_by_ωB97M-V_kJ_per_mol": -19.9, "centre": "Si2", "centre's_charge": 1.58, "centre's_neighbours": [{"atoms": "Si2–O10", "group": "OH(Si), which leaves", "length_ang": 3.665, "bond_order": 0, "charge": -0.91, "hydrogen_bonds_accepted": 1}, {"atoms": "Si2–C1", "group": "CH₃", "length_ang": 1.864, "bond_order": 0.83, "charge": -0.9}, {"atoms": "Si2–C3", "group": "CH₃", "length_ang": 1.86, "bond_order": 0.85, "charge": -0.9}, {"atoms": "Si2–C4", "group": "CH₂(C)", "length_ang": 1.88, "bond_order": 0.78, "charge": -0.72}, {"atoms": "Si2–O15", "group": "OH", "length_ang": 1.679, "bond_order": 0.73, "charge": -0.89, "hydrogen_bonds_accepted": 1}]}], "barrier": {"at_25_C_kJ_per_mol": {"ωB97M-V": 146.1, "PBE0-D3(BJ)": 149.7, "r²SCAN-D4": 142.9, "LC-ωPBE-D3(BJ)": 151.9, "ωB97M-V in C-PCM": 149.0}, "range_over_the_methods_kJ_per_mol": 9.0, "that_range_as_percent_of_ωB97M-V's_barrier": 6, "by_ωB97M-V_it_runs": "from the separate reactants to saddle 1", "its_parts_by_ωB97M-V_kJ_per_mol": {"energy_in_a_vacuum": 94.7, "the_continuum": -8.7, "zero_point_energy": 8.7, "thermal_enthalpy": -2.3, "minus_T_times_entropy": 53.6}, "the_same_rise_by_the_structures'_B3LYP-D4_kJ_per_mol": 159.4}, "rates": [{"celsius": 25, "barrier_by_ωB97M-V_kJ_per_mol": 146.1, "log10_of_the_rate_per_second_in_pure_water": {"ωB97M-V": -12.8, "PBE0-D3(BJ)": -13.4, "r²SCAN-D4": -12.2, "LC-ωPBE-D3(BJ)": -13.8, "ωB97M-V in C-PCM": -13.3}}, {"celsius": 80, "barrier_by_ωB97M-V_kJ_per_mol": 156.3, "log10_of_the_rate_per_second_in_pure_water": {"ωB97M-V": -10.2, "PBE0-D3(BJ)": -10.8, "r²SCAN-D4": -9.8, "LC-ωPBE-D3(BJ)": -11.1, "ωB97M-V in C-PCM": -10.6}}, {"celsius": 160, "barrier_by_ωB97M-V_kJ_per_mol": 171.1, "log10_of_the_rate_per_second_in_pure_water": {"ωB97M-V": -7.7, "PBE0-D3(BJ)": -8.1, "r²SCAN-D4": -7.3, "LC-ωPBE-D3(BJ)": -8.4, "ωB97M-V in C-PCM": -8.0}}], "another_path": {"mechanism": "direct: no adduct of the new group was found to lie on the path", "points": ["the reactants' complex", {"point": "saddle 3", "what": "Between the two ends of its descents, Si2–O13 forms, Si2–O10 breaks, H30 moves from O12 to O10, H32 moves from O13 to O15, H33 moves from O14 to O12 and H36 moves from O15 to O14.", "unstable_mode_per_cm": "306i", "that_mode_mostly_changes": ["O12–H33", "O14–H33"], "free_energy_at_25_C_kJ_per_mol": {"ωB97M-V": 146.6, "PBE0-D3(BJ)": 145.7, "r²SCAN-D4": 134.6, "LC-ωPBE-D3(BJ)": 148.0, "ωB97M-V in C-PCM": 159.3}, "energy_without_thermal_terms_by_ωB97M-V_kJ_per_mol": 90.6, "centre": "Si2", "centre's_charge": 1.51, "centre's_neighbours": [{"atoms": "Si2–O10", "group": "O(Si), which leaves", "length_ang": 1.972, "bond_order": 0.37, "charge": -1.0, "hydrogen_bonds_accepted": 1}, {"atoms": "Si2–C1", "group": "CH₃", "length_ang": 1.887, "bond_order": 0.82, "charge": -0.88, "angle_from_the_leaving_atom": 93}, {"atoms": "Si2–C3", "group": "CH₃", "length_ang": 1.899, "bond_order": 0.82, "charge": -0.86, "angle_from_the_leaving_atom": 85}, {"atoms": "Si2–C4", "group": "CH₂(C)", "length_ang": 1.919, "bond_order": 0.78, "charge": -0.68, "angle_from_the_leaving_atom": 88}, {"atoms": "Si2–O13", "group": "OH", "length_ang": 1.854, "bond_order": 0.49, "charge": -0.91, "hydrogen_bonds_accepted": 1, "angle_from_the_leaving_atom": 169}], "other_changing_bonds": [{"atoms": "O10–H30", "length_ang": 1.527, "bond_order": 0.18}, {"atoms": "O12–H30", "length_ang": 1.032, "bond_order": 0.65}, {"atoms": "O12–H33", "length_ang": 1.3, "bond_order": 0.34}, {"atoms": "O14–H33", "length_ang": 1.137, "bond_order": 0.49}, {"atoms": "O14–H36", "length_ang": 1.034, "bond_order": 0.64}, {"atoms": "O15–H36", "length_ang": 1.534, "bond_order": 0.2}]}, "the products' complex"], "barrier_at_25_C_kJ_per_mol": {"ωB97M-V": 146.6, "PBE0-D3(BJ)": 145.7, "r²SCAN-D4": 134.6, "LC-ωPBE-D3(BJ)": 148.0, "ωB97M-V in C-PCM": 159.3}}, "net_reaction": {"about": "That bond's reaction with the neutral reagent, between separate molecules in the continuum with no explicit water, each at 1 mol/L but for water, which is pure. Against eight measured equilibria, ωB97M-V's net reactions are 28 kJ/mol (109%) too favourable for the four in which HF replaces a borate's OH, and 6 (47%) off on average for the rest.", "smiles": "C[Si](C)(CCC(F)(F)F)O[SiH3] + O >> C[Si](C)(O)CCC(F)(F)F + O[SiH3]", "free_energy_at_25_C_kJ_per_mol": {"ωB97M-V": 9.0, "PBE0-D3(BJ)": 10.0, "r²SCAN-D4": 8.2, "LC-ωPBE-D3(BJ)": 11.9, "CCSD(T)": 10.8, "ωB97M-V in C-PCM": 9.5}, "energy_without_thermal_terms_by_ωB97M-V_kJ_per_mol": 23.0}, "other_saddles_or_held_points": {"about": "These are the structures' own B3LYP-D4 energies, with no thermal terms, above the reactants' complex. None is on the paths above.", "list": [{"between": ["the reactants' complex", "an adduct"], "is_a_saddle": true, "energy_kJ_per_mol": 132.2, "changing_bonds_ang": ["Si–O 1.89", "O–H 1.54", "O–H 1.11", "O–H 1.03", "O–H 1.35"]}, {"between": ["the products' complex", "an adduct"], "is_a_saddle": true, "energy_kJ_per_mol": 132.9, "changing_bonds_ang": ["Si–O 2.00", "O–H 1.55", "O–H 1.03", "O–H 1.35", "O–H 1.10"]}]}, "starts_in_the_search": 7845, "series": ["Si(CH₃)₂R–OSiH₃, in which what changes is the group R on the centre", "Si(CH₂CH₂CF₃)(CH₃)₂–OSiH₃ with each etchant"], "structures_ang": {"the separate cluster": ["C 1.300 1.861 0.999", "Si 1.043 0.350 -0.054", "C 2.277 0.244 -1.443", "C -0.697 0.297 -0.756", "C -1.802 0.377 0.301", "C -3.194 0.313 -0.276", "F -3.443 -0.852 -0.925", "F -4.148 0.423 0.682", "F -3.440 1.302 -1.170", "O 1.231 -0.974 0.943", "Si 1.096 -2.605 1.020", "H 1.155 2.775 0.399", "H 2.322 1.883 1.412", "H 0.588 1.888 1.839", "H 3.309 0.241 -1.055", "H 2.130 -0.675 -2.035", "H 2.170 1.107 -2.121", "H -0.795 -0.633 -1.342", "H -0.792 1.131 -1.472", "H -1.748 1.317 0.871", "H -1.731 -0.449 1.026", "H 2.011 -3.254 0.046", "H -0.296 -3.029 0.720", "H 1.455 -3.039 2.391"], "the reactants' complex": ["C 3.766 0.265 0.210", "Si 1.978 -0.175 -0.056", "C 1.772 -1.811 -0.912", "C 1.115 1.207 -0.984", "C -0.373 0.955 -1.248", "C -1.056 2.099 -1.952", "F -1.057 3.242 -1.224", "F -2.363 1.828 -2.225", "F -0.486 2.407 -3.141", "O 1.223 -0.314 1.439", "Si 1.058 0.576 2.820", "O -1.049 -2.055 1.458", "O -2.161 -2.327 -1.066", "O -2.890 -0.101 2.036", "O -3.888 -0.251 -0.520", "H 4.284 0.350 -0.759", "H 4.278 -0.508 0.805", "H 3.868 1.229 0.735", "H 0.709 -2.061 -1.053", "H 2.250 -1.778 -1.906", "H 2.244 -2.621 -0.332", "H 1.651 1.356 -1.937", "H 1.248 2.134 -0.400", "H -0.527 0.067 -1.879", "H -0.930 0.790 -0.312", "H 2.371 1.121 3.241", "H 0.520 -0.317 3.871", "H 0.114 1.699 2.592", "H -0.210 -1.560 1.374", "H -2.185 -0.786 1.906", "H -2.792 -1.570 -0.968", "H -1.358 -2.197 0.531", "H -2.414 0.725 2.209", "H -3.572 -0.104 0.407", "H -3.599 0.534 -1.009", "H -1.537 -2.046 -1.751"], "saddle 1": ["C -1.038 0.987 -1.771", "Si -0.162 0.903 -0.090", "C 0.455 2.536 0.609", "C 1.488 0.156 -0.790", "C 2.699 0.080 0.143", "C 3.951 -0.425 -0.528", "F 4.340 0.339 -1.580", "F 5.013 -0.460 0.320", "F 3.819 -1.687 -1.012", "O -1.793 0.914 0.754", "Si -2.771 2.072 1.352", "O 0.028 -0.505 1.277", "O 0.720 -2.901 0.563", "O -3.115 -1.353 -0.012", "O -1.262 -2.935 -1.257", "H -0.342 1.231 -2.589", "H -1.484 0.005 -2.003", "H -1.858 1.722 -1.767", "H 0.745 2.419 1.667", "H 1.343 2.889 0.060", "H -0.306 3.332 0.562", "H 1.284 -0.837 -1.226", "H 1.735 0.816 -1.638", "H 2.953 1.070 0.554", "H 2.530 -0.591 0.997", "H -2.225 2.677 2.597", "H -4.087 1.459 1.673", "H -3.000 3.176 0.379", "H -0.794 -0.597 1.787", "H 0.347 -1.439 1.028", "H 0.004 -3.041 -0.114", "H 0.549 -3.551 1.261", "H -3.452 -1.767 0.796", "H -2.662 -0.526 0.293", "H -1.965 -2.391 -0.816", "H -1.689 -3.776 -1.479"], "intermediate 1": ["C -1.180 0.153 -2.129", "Si -0.223 0.625 -0.577", "C 0.415 2.410 -0.443", "C 1.498 -0.152 -1.086", "C 2.648 0.047 -0.095", "C 3.939 -0.615 -0.498", "F 4.424 -0.170 -1.683", "F 4.929 -0.421 0.411", "F 3.822 -1.968 -0.631", "O -1.768 1.081 0.330", "Si -2.096 2.064 1.588", "O -0.232 -0.703 0.771", "O 1.233 -2.925 0.903", "O -3.869 -0.568 -0.047", "O -2.376 -1.667 1.974", "H -0.526 0.128 -3.015", "H -1.604 -0.859 -2.007", "H -2.018 0.839 -2.326", "H 0.785 2.614 0.578", "H 1.259 2.588 -1.128", "H -0.374 3.148 -0.657", "H 1.374 -1.226 -1.307", "H 1.758 0.333 -2.042", "H 2.885 1.114 0.038", "H 2.411 -0.354 0.903", "H -2.239 3.487 1.174", "H -1.040 2.007 2.637", "H -3.382 1.647 2.210", "H -1.067 -0.964 1.266", "H 0.364 -1.505 0.741", "H 2.064 -2.875 0.403", "H 0.757 -3.676 0.514", "H -3.760 -1.062 -0.874", "H -3.112 0.076 -0.032", "H -2.639 -1.261 2.814", "H -3.064 -1.388 1.321"], "saddle 2": ["C -0.982 0.738 -1.735", "Si 0.007 0.813 -0.145", "C 0.419 2.463 0.639", "C 1.717 0.251 -0.828", "C 2.843 0.106 0.197", "C 4.160 -0.322 -0.394", "F 4.649 0.559 -1.303", "F 5.128 -0.460 0.551", "F 4.090 -1.519 -1.032", "O -1.885 0.861 0.840", "Si -2.760 2.037 1.520", "O 0.006 -0.571 1.021", "O 0.562 -2.878 0.239", "O -3.306 -1.212 -0.043", "O -1.759 -3.219 -1.020", "H -0.337 0.952 -2.602", "H -1.387 -0.279 -1.868", "H -1.830 1.437 -1.732", "H 0.539 2.353 1.729", "H 1.363 2.864 0.236", "H -0.370 3.211 0.464", "H 1.584 -0.700 -1.374", "H 1.999 1.003 -1.586", "H 3.037 1.055 0.723", "H 2.601 -0.645 0.964", "H -2.138 2.593 2.759", "H -4.109 1.527 1.906", "H -2.986 3.197 0.605", "H -0.866 -0.563 1.469", "H 0.278 -1.547 0.727", "H -0.284 -3.100 -0.249", "H 0.634 -3.520 0.962", "H -3.824 -1.522 0.714", "H -2.789 -0.422 0.296", "H -1.681 -3.065 -1.973", "H -2.324 -2.473 -0.680"], "the products' complex": ["C 3.258 -0.331 -0.422", "Si 1.764 0.368 0.446", "C 2.234 1.555 1.799", "C 0.642 1.179 -0.825", "C -0.668 1.722 -0.246", "C -1.567 2.360 -1.272", "F -2.723 2.813 -0.729", "F -1.932 1.502 -2.264", "F -0.998 3.422 -1.892", "O -0.305 -2.469 -0.606", "Si 0.452 -3.153 -1.910", "O -1.057 -0.186 2.955", "O -3.355 -0.378 1.501", "O -2.632 -1.289 -0.950", "O 0.910 -0.865 1.202", "H 3.828 0.474 -0.917", "H 2.967 -1.061 -1.194", "H 3.929 -0.836 0.292", "H 2.869 1.059 2.552", "H 2.800 2.405 1.384", "H 1.344 1.954 2.311", "H 0.429 0.433 -1.610", "H 1.214 1.989 -1.308", "H -0.485 2.491 0.521", "H -1.260 0.926 0.228", "H 1.726 -3.715 -1.409", "H 0.731 -2.140 -2.960", "H -0.380 -4.232 -2.501", "H -1.020 -0.803 3.701", "H -0.314 -0.455 2.356", "H -3.732 0.514 1.467", "H -2.534 -0.289 2.051", "H -2.511 -0.516 -1.521", "H -2.910 -0.919 -0.070", "H -1.194 -2.017 -0.746", "H 0.479 -1.513 0.589"], "saddle 3": ["C -1.929 -1.356 -1.545", "Si -0.669 -0.997 -0.187", "C 0.625 -2.335 0.188", "C -0.804 0.790 0.498", "C -0.680 1.948 -0.495", "C -1.009 3.290 0.102", "F -0.215 3.611 1.157", "F -2.286 3.381 0.556", "F -0.861 4.299 -0.797", "O 0.666 -0.331 -1.477", "Si 0.841 -0.337 -3.085", "O 2.495 0.562 0.072", "O -1.662 -1.630 1.245", "O 2.209 -0.039 2.415", "O 0.035 -1.140 3.214", "H -2.910 -1.642 -1.134", "H -2.079 -0.476 -2.191", "H -1.586 -2.181 -2.192", "H 0.860 -2.862 -0.751", "H 0.285 -3.078 0.925", "H 1.571 -1.906 0.546", "H -0.067 0.916 1.306", "H -1.790 0.851 0.987", "H -1.357 1.821 -1.354", "H 0.337 2.035 -0.897", "H 2.192 0.181 -3.447", "H 0.719 -1.703 -3.675", "H -0.159 0.522 -3.784", "H 2.471 1.530 0.007", "H 1.774 0.212 -0.578", "H -2.484 -1.139 1.386", "H -0.664 -1.331 2.507", "H 2.297 0.224 1.312", "H 2.915 -0.668 2.637", "H -0.394 -0.545 3.848", "H 1.313 -0.479 2.683"]}, "run_times": ["search by a learned potential (OrbMol-v2) plus a model of solvation (36 atoms): 2,042 s on 32 vCPUs (AMD EPYC).", "convergence of saddles, with the descents to their ends, by B3LYP-D4 in C-PCM water, in PySCF, 5 runs (36 atoms): 983 to 1,983 s each on 16 vCPUs (AMD EPYC).", "relaxation of the lowest candidates by B3LYP-D4 in C-PCM water, in PySCF, 3 runs (36 atoms): 644 to 948 s each on 16 vCPUs (AMD EPYC).", "vibrations by B3LYP-D4 in C-PCM water, in PySCF, 6 runs (36 atoms): 1,124 to 1,441 s each on 32 vCPUs (AMD EPYC, Intel Xeon).", "def2-TZVPD single points in PySCF, in four functionals in SMD water, and in ωB97M-V also in C-PCM and a vacuum, 8 runs (36 atoms): 1,049 to 1,370 s each on 8 vCPUs (AMD EPYC, Intel Xeon).", "search by a learned potential (OrbMol-v2) plus a model of solvation, 3 runs (12 to 24 atoms): 64 to 287 s each on 16 vCPUs (AMD EPYC).", "relaxation of the lowest candidates by B3LYP-D4 in C-PCM water, in PySCF, 2 runs (21 to 24 atoms): 210 to 624 s each on 8 vCPUs (AMD EPYC).", "vibrations by B3LYP-D4 in C-PCM water, in PySCF, 2 runs (21 to 24 atoms): 392 to 483 s each on 16 vCPUs (AMD EPYC, Intel Xeon).", "relaxation of the lowest candidates by B3LYP-D4 in C-PCM water, in PySCF, 3 runs (3 to 12 atoms): 17 to 133 s each on 4 vCPUs (AMD EPYC).", "vibrations by B3LYP-D4 in C-PCM water, in PySCF, 3 runs (3 to 12 atoms): 7 to 235 s each on 4 vCPUs (AMD EPYC, Intel Xeon).", "search by a learned potential (OrbMol-v2) plus a model of solvation, 2 runs (3 to 6 atoms): 10 to 18 s each on 4 vCPUs (AMD EPYC).", "def2-TZVPD single points in PySCF, in four functionals in SMD water, and in ωB97M-V also in C-PCM and a vacuum, 5 runs (3 to 24 atoms): 18 to 743 s each on 4 vCPUs (AMD EPYC, Intel Xeon)."]}